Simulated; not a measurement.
{"material": "amorphous Nd₀.₇Hf₀.₃O₁.₆₅ on GaN", "family": "amorphous insulators on GaN and silicon carbide", "design": {"channel": "GaN", "host": "Nd", "guest": "Hf", "share": 0.3, "nitrogen": 0}, "what": "one periodic stack of amorphous Nd₀.₇Hf₀.₃O₁.₆₅ and GaN(0001), with two interfaces", "formula": "Ga120Hf11Nd26H18N120O70", "method": "Quenched from the melt with the learned potential PET-MAD, and partly relaxed in r²SCAN (our DFT code) with the channel's inner planes held. The barriers use this stack's line-up, HSE06 edges for the channel, and dielectric-dependent PBE0 edges for the vibrating glass. The channel is two mirrored halves, whose backs are capped with hydrogen and face each other across a gap.", "check_against_measurements": {"summary": "Barriers for holes were compared with 18 photoemission values from three groups, mostly of simple oxides on GaN. A change of insulator within one group's values was 0.63 eV off, against 1.03 eV for predicting no change, but among the metal oxides alone it was hardly better than predicting no change. Barriers for electrons failed the same check (1.6 eV off, no better than no change), and oxynitrides, the interface's own dipole and the other properties are unchecked.", "properties": {"barrier for holes": {"bar": "missed, with an error in a change of 0.63 eV, where 0.5 was allowed and predicting no change gives 1.03", "least_change_taken_as_resolved": "0.65 eV"}}, "failed": {"barrier for electrons": "an error in a change of 1.63 eV, against a bar of 0.50 and 1.60 for predicting no change"}}, "known_limit": "Against 12 measured cases on GaN and SiC, ten of this method's conduction edges were within about 0.8 eV, as often high as low. MgO's was about 3 eV too low, and that of an oxide of Al and Ti 1.5 eV too high. So a change in the barrier for electrons between insulators was no better than predicting none. Where our DFT code holds a lanthanide's 4f shell in the core, it uses pslibrary's PAW files with an added f projector. That projector was set by agreement with VASP, so a repeat in VASP isn't wholly independent.", "caveats": ["The learned potential treated Nd as La. DFT has Nd with its 4f shell in the core, so the edges leave out any 4f levels.", "By our own rule, a cell is partly crystallised if its cations' strongest Bragg peak is over half a perfect crystal's. Glassy ones have 0.15 to 0.4 of it, and some lie between.", "The hybrid's gaps of these glasses can miss those of real films by about 2 eV either way. Silica's is 9.9 eV against a measured 8.9 (Afanas'ev and Stesmans, 2000), and MgO's barriers on GaN are 2.3 eV for holes and 0.1 for electrons, against a measured 1.2 and 2.8 (Supardan and colleagues, 2019)."], "quench_ps": 13.8, "partly_crystallised": false, "strongest_bragg_peak_of_the_cations": 0.383, "barriers_ev": {"electrons": 2.001, "holes": 0.265}, "r2scan_gap_at_one_k_point_ev": 2.025, "largest_force_left_ev_angstrom": 0.08, "structure_from_learned_potential": {"lattice_angstrom": [[9.567, 5.524, 0.0], [-9.567, 5.524, 0.0], [0.0, 0.0, 46.575]], "sites_fractional": [["Ga", 0.0119, 0.5041, 0.6031], ["Ga", 0.1678, 0.8367, 0.6011], ["Ga", 1.0, 0.0032, 0.6011], ["Ga", 0.1631, 0.3298, 0.601], ["Ga", 0.3291, 0.6667, 0.5922], ["Ga", 0.3344, 0.1633, 0.6028], ["Ga", 0.4921, 0.4939, 0.6042], ["Ga", 0.6635, 0.8265, 0.604], ["Ga", 0.5015, 0.0026, 0.6039], ["Ga", 0.6673, 0.3412, 0.6029], ["Ga", 0.8373, 0.6658, 0.6016], ["Ga", 0.8347, 0.1731, 0.6035], ["N", 0.1659, 0.6724, 0.5863], ["N", 0.3364, 0.9994, 0.5882], ["N", 0.1688, 0.1653, 0.588], ["N", 0.3301, 0.4988, 0.5879], ["N", 0.5008, 0.8347, 0.5889], ["N", 0.4966, 0.3328, 0.5886], ["N", 0.6643, 0.6605, 0.5898], ["N", 0.8286, 0.0001, 0.5902], ["N", 0.6665, 0.1701, 0.59], ["N", 0.8418, 0.5012, 0.5891], ["N", 0.0004, 0.8359, 0.588], ["N", 0.9989, 0.3328, 0.5877], ["Ga", 0.1637, 0.667, 0.5447], ["Ga", 0.3342, 0.0004, 0.5466], ["Ga", 0.1674, 0.166, 0.5463], ["Ga", 0.3334, 0.4972, 0.5454], ["Ga", 0.5031, 0.8366, 0.5459], ["Ga", 0.4995, 0.333, 0.5469], ["Ga", 0.6661, 0.6655, 0.5473], ["Ga", 0.8327, 0.0005, 0.5473], ["Ga", 0.6671, 0.1677, 0.5474], ["Ga", 0.8345, 0.4998, 0.547], ["Ga", 0.9998, 0.8337, 0.5463], ["Ga", 0.9993, 0.333, 0.5464], ["N", 0.0, 0.5, 0.5329], ["N", 0.1667, 0.8333, 0.5329], ["N", 0.0, 0.0, 0.5329], ["N", 0.1667, 0.3333, 0.5329], ["N", 0.3333, 0.6667, 0.5329], ["N", 0.3333, 0.1667, 0.5329], ["N", 0.5, 0.5, 0.5329], ["N", 0.6667, 0.8333, 0.5329], ["N", 0.5, 0.0, 0.5329], ["N", 0.6667, 0.3333, 0.5329], ["N", 0.8333, 0.6667, 0.5329], ["N", 0.8333, 0.1667, 0.5329], ["Ga", 0.0, 0.5, 0.4909], ["Ga", 0.1667, 0.8333, 0.4909], ["Ga", 0.0, 0.0, 0.4909], ["Ga", 0.1667, 0.3333, 0.4909], ["Ga", 0.3333, 0.6667, 0.4909], ["Ga", 0.3333, 0.1667, 0.4909], ["Ga", 0.5, 0.5, 0.4909], ["Ga", 0.6667, 0.8333, 0.4909], ["Ga", 0.5, 0.0, 0.4909], ["Ga", 0.6667, 0.3333, 0.4909], ["Ga", 0.8333, 0.6667, 0.4909], ["Ga", 0.8333, 0.1667, 0.4909], ["N", 0.1667, 0.6667, 0.4771], ["N", 0.3333, 1.0, 0.4771], ["N", 0.1667, 0.1667, 0.4771], ["N", 0.3333, 0.5, 0.4771], ["N", 0.5, 0.8333, 0.4771], ["N", 0.5, 0.3333, 0.4771], ["N", 0.6667, 0.6667, 0.4771], ["N", 0.8333, 1.0, 0.4771], ["N", 0.6667, 0.1667, 0.4771], ["N", 0.8333, 0.5, 0.4771], ["N", 0.0, 0.8333, 0.4771], ["N", 1.0, 0.3333, 0.4771], ["Ga", 0.1667, 0.6667, 0.4351], ["Ga", 0.3333, 1.0, 0.4351], ["Ga", 0.1667, 0.1667, 0.4351], ["Ga", 0.3333, 0.5, 0.4351], ["Ga", 0.5, 0.8333, 0.4351], ["Ga", 0.5, 0.3333, 0.4351], ["Ga", 0.6667, 0.6667, 0.4351], ["Ga", 0.8333, 1.0, 0.4351], ["Ga", 0.6667, 0.1667, 0.4351], ["Ga", 0.8333, 0.5, 0.4351], ["Ga", 0.0, 0.8333, 0.4351], ["Ga", 1.0, 0.3333, 0.4351], ["N", 0.0, 0.5, 0.4214], ["N", 0.1667, 0.8333, 0.4214], ["N", 0.0, 0.0, 0.4214], ["N", 0.1667, 0.3333, 0.4214], ["N", 0.3333, 0.6667, 0.4214], ["N", 0.3333, 0.1667, 0.4214], ["N", 0.5, 0.5, 0.4214], ["N", 0.6667, 0.8333, 0.4214], ["N", 0.5, 0.0, 0.4214], ["N", 0.6667, 0.3333, 0.4214], ["N", 0.8333, 0.6667, 0.4214], ["N", 0.8333, 0.1667, 0.4214], ["Ga", 0.0, 0.5, 0.3794], ["Ga", 0.1667, 0.8333, 0.3794], ["Ga", 0.0, 0.0, 0.3794], ["Ga", 0.1667, 0.3333, 0.3794], ["Ga", 0.3333, 0.6667, 0.3794], ["Ga", 0.3333, 0.1667, 0.3794], ["Ga", 0.5, 0.5, 0.3794], ["Ga", 0.6667, 0.8333, 0.3794], ["Ga", 0.5, 0.0, 0.3794], ["Ga", 0.6667, 0.3333, 0.3794], ["Ga", 0.8333, 0.6667, 0.3794], ["Ga", 0.8333, 0.1667, 0.3794], ["N", 0.1667, 0.6667, 0.3656], ["N", 0.3333, 1.0, 0.3656], ["N", 0.1667, 0.1667, 0.3656], ["N", 0.3333, 0.5, 0.3656], ["N", 0.5, 0.8333, 0.3656], ["N", 0.5, 0.3333, 0.3656], ["N", 0.6667, 0.6667, 0.3656], ["N", 0.8333, 1.0, 0.3656], ["N", 0.6667, 0.1667, 0.3656], ["N", 0.8333, 0.5, 0.3656], ["N", 0.0, 0.8333, 0.3656], ["N", 1.0, 0.3333, 0.3656], ["H", 0.3333, 1.0, 0.3437], ["H", 0.1667, 0.1667, 0.3437], ["H", 0.3333, 0.5, 0.3437], ["H", 0.5, 0.8333, 0.3437], ["H", 0.6667, 0.6667, 0.3437], ["H", 0.6667, 0.1667, 0.3437], ["H", 0.8333, 0.5, 0.3437], ["H", 0.0, 0.8333, 0.3437], ["H", 1.0, 0.3333, 0.3437], ["Ga", 0.9976, 0.4983, 0.011], ["Ga", 0.166, 0.8354, 0.008], ["Ga", 0.0066, 0.0095, 0.0005], ["Ga", 0.1755, 0.336, 0.9995], ["Ga", 0.3314, 0.664, 0.9991], ["Ga", 0.3373, 0.1682, 0.9988], ["Ga", 0.5059, 0.5005, 0.0011], ["Ga", 0.6664, 0.8296, 0.9992], ["Ga", 0.5058, 0.9979, 0.9993], ["Ga", 0.6666, 0.3277, 0.0003], ["Ga", 0.8309, 0.661, 0.9985], ["Ga", 0.8373, 0.1672, 0.9992], ["N", 0.1663, 0.6677, 0.015], ["N", 0.3372, 0.9995, 0.0132], ["N", 0.1745, 0.171, 0.0144], ["N", 0.3375, 0.5022, 0.0141], ["N", 0.4984, 0.8299, 0.0132], ["N", 0.5021, 0.3305, 0.014], ["N", 0.6719, 0.6676, 0.0146], ["N", 0.834, 0.0, 0.0133], ["N", 0.6691, 0.163, 0.0141], ["N", 0.8305, 0.4975, 0.015], ["N", 0.998, 0.8339, 0.0133], ["N", 0.0054, 0.3339, 0.0142], ["Ga", 0.1695, 0.6678, 0.0581], ["Ga", 0.3367, 0.003, 0.0563], ["Ga", 0.1683, 0.1675, 0.0558], ["Ga", 0.3342, 0.5001, 0.0556], ["Ga", 0.5006, 0.8331, 0.0552], ["Ga", 0.4999, 0.3331, 0.0557], ["Ga", 0.6669, 0.6671, 0.0558], ["Ga", 0.8325, 0.9994, 0.0553], ["Ga", 0.6673, 0.1662, 0.0557], ["Ga", 0.8296, 0.4999, 0.0572], ["Ga", 0.997, 0.8333, 0.0563], ["Ga", 0.0006, 0.3296, 0.0569], ["N", 0.0, 0.5, 0.0695], ["N", 0.1667, 0.8333, 0.0695], ["N", 0.0, 0.0, 0.0695], ["N", 0.1667, 0.3333, 0.0695], ["N", 0.3333, 0.6667, 0.0695], ["N", 0.3333, 0.1667, 0.0695], ["N", 0.5, 0.5, 0.0695], ["N", 0.6667, 0.8333, 0.0695], ["N", 0.5, 0.0, 0.0695], ["N", 0.6667, 0.3333, 0.0695], ["N", 0.8333, 0.6667, 0.0695], ["N", 0.8333, 0.1667, 0.0695], ["Ga", 0.0, 0.5, 0.1115], ["Ga", 0.1667, 0.8333, 0.1115], ["Ga", 0.0, 0.0, 0.1115], ["Ga", 0.1667, 0.3333, 0.1115], ["Ga", 0.3333, 0.6667, 0.1115], ["Ga", 0.3333, 0.1667, 0.1115], ["Ga", 0.5, 0.5, 0.1115], ["Ga", 0.6667, 0.8333, 0.1115], ["Ga", 0.5, 0.0, 0.1115], ["Ga", 0.6667, 0.3333, 0.1115], ["Ga", 0.8333, 0.6667, 0.1115], ["Ga", 0.8333, 0.1667, 0.1115], ["N", 0.1667, 0.6667, 0.1253], ["N", 0.3333, 1.0, 0.1253], ["N", 0.1667, 0.1667, 0.1253], ["N", 0.3333, 0.5, 0.1253], ["N", 0.5, 0.8333, 0.1253], ["N", 0.5, 0.3333, 0.1253], ["N", 0.6667, 0.6667, 0.1253], ["N", 0.8333, 1.0, 0.1253], ["N", 0.6667, 0.1667, 0.1253], ["N", 0.8333, 0.5, 0.1253], ["N", 0.0, 0.8333, 0.1253], ["N", 1.0, 0.3333, 0.1253], ["Ga", 0.1667, 0.6667, 0.1673], ["Ga", 0.3333, 1.0, 0.1673], ["Ga", 0.1667, 0.1667, 0.1673], ["Ga", 0.3333, 0.5, 0.1673], ["Ga", 0.5, 0.8333, 0.1673], ["Ga", 0.5, 0.3333, 0.1673], ["Ga", 0.6667, 0.6667, 0.1673], ["Ga", 0.8333, 1.0, 0.1673], ["Ga", 0.6667, 0.1667, 0.1673], ["Ga", 0.8333, 0.5, 0.1673], ["Ga", 0.0, 0.8333, 0.1673], ["Ga", 1.0, 0.3333, 0.1673], ["N", 0.0, 0.5, 0.181], ["N", 0.1667, 0.8333, 0.181], ["N", 0.0, 0.0, 0.181], ["N", 0.1667, 0.3333, 0.181], ["N", 0.3333, 0.6667, 0.181], ["N", 0.3333, 0.1667, 0.181], ["N", 0.5, 0.5, 0.181], ["N", 0.6667, 0.8333, 0.181], ["N", 0.5, 0.0, 0.181], ["N", 0.6667, 0.3333, 0.181], ["N", 0.8333, 0.6667, 0.181], ["N", 0.8333, 0.1667, 0.181], ["Ga", 0.0, 0.5, 0.2231], ["Ga", 0.1667, 0.8333, 0.2231], ["Ga", 0.0, 0.0, 0.2231], ["Ga", 0.1667, 0.3333, 0.2231], ["Ga", 0.3333, 0.6667, 0.2231], ["Ga", 0.3333, 0.1667, 0.2231], ["Ga", 0.5, 0.5, 0.2231], ["Ga", 0.6667, 0.8333, 0.2231], ["Ga", 0.5, 0.0, 0.2231], ["Ga", 0.6667, 0.3333, 0.2231], ["Ga", 0.8333, 0.6667, 0.2231], ["Ga", 0.8333, 0.1667, 0.2231], ["N", 0.1667, 0.6667, 0.2368], ["N", 0.3333, 1.0, 0.2368], ["N", 0.1667, 0.1667, 0.2368], ["N", 0.3333, 0.5, 0.2368], ["N", 0.5, 0.8333, 0.2368], ["N", 0.5, 0.3333, 0.2368], ["N", 0.6667, 0.6667, 0.2368], ["N", 0.8333, 1.0, 0.2368], ["N", 0.6667, 0.1667, 0.2368], ["N", 0.8333, 0.5, 0.2368], ["N", 0.0, 0.8333, 0.2368], ["N", 1.0, 0.3333, 0.2368], ["H", 0.3333, 1.0, 0.2587], ["H", 0.1667, 0.1667, 0.2587], ["H", 0.3333, 0.5, 0.2587], ["H", 0.5, 0.8333, 0.2587], ["H", 0.6667, 0.6667, 0.2587], ["H", 0.6667, 0.1667, 0.2587], ["H", 0.8333, 0.5, 0.2587], ["H", 0.0, 0.8333, 0.2587], ["H", 1.0, 0.3333, 0.2587], ["Hf", 0.5027, 0.9924, 0.8023], ["Nd", 0.141, 0.3539, 0.7367], ["O", 0.7431, 0.8984, 0.7606], ["O", 0.9933, 0.9949, 0.6414], ["O", 0.3614, 0.9271, 0.8927], ["Hf", 0.006, 0.8494, 0.6621], ["O", 0.6845, 0.7341, 0.8966], ["O", 0.8387, 0.646, 0.9599], ["O", 0.1239, 0.3746, 0.9009], ["Nd", 0.6578, 0.563, 0.6694], ["O", 0.7172, 0.1172, 0.7913], ["O", 0.3156, 0.8, 0.7928], ["O", 0.3591, 0.0573, 0.812], ["O", 0.437, 0.4335, 0.9088], ["Nd", 0.2995, 0.7919, 0.74], ["O", 0.4456, 0.1116, 0.6975], ["O", 0.7304, 0.6523, 0.7436], ["O", 0.0325, 0.9689, 0.7917], ["O", 0.5024, 0.0103, 0.7571], ["O", 0.8656, 0.8251, 0.6927], ["O", 0.9166, 0.558, 0.8094], ["O", 0.3182, 0.8022, 0.6898], ["O", 0.019, 0.1919, 0.6925], ["Nd", 0.2481, 0.2369, 0.6724], ["O", 0.5128, 0.0061, 0.9592], ["O", 0.6577, 0.8095, 0.9603], ["O", 0.0253, 0.0362, 0.9622], ["O", 0.4506, 0.4836, 0.643], ["Nd", 0.9537, 0.3546, 0.7966], ["Hf", 0.3765, 0.0226, 0.9333], ["Nd", 0.3805, 0.6242, 0.8004], ["Nd", 0.9194, 0.1804, 0.8748], ["O", 0.6817, 0.3205, 0.9617], ["Nd", 0.0511, 0.4517, 0.941], ["O", 0.0463, 0.4912, 0.7521], ["Nd", 0.2084, 0.2084, 0.8066], ["O", 0.7878, 0.6908, 0.84], ["O", 0.8472, 0.2005, 0.6439], ["Hf", 0.7239, 0.0778, 0.7471], ["O", 0.9777, 0.025, 0.8993], ["Hf", 0.1724, 0.5419, 0.8722], ["O", 0.1461, 0.2983, 0.6394], ["Hf", 0.6231, 0.7458, 0.7317], ["O", 0.3288, 0.2774, 0.8493], ["O", 0.683, 0.3832, 0.7678], ["Hf", 0.8711, 0.8355, 0.8706], ["O", 0.8619, 0.6786, 0.641], ["Hf", 0.7065, 0.179, 0.9332], ["O", 0.3292, 0.1342, 0.642], ["Nd", 0.8219, 0.9738, 0.8058], ["Nd", 0.6472, 0.4486, 0.9275], ["O", 0.1656, 0.8352, 0.6411], ["O", 0.0836, 0.9055, 0.858], ["O", 0.5567, 0.8487, 0.8174], ["O", 0.1701, 0.9362, 0.9241], ["Hf", 0.141, 0.8119, 0.8888], ["Nd", 0.8002, 0.9894, 0.6712], ["Nd", 0.1867, 0.1975, 0.9277], ["Nd", 0.4637, 0.6311, 0.9344], ["O", 0.7027, 0.0496, 0.9034], ["O", 0.6311, 0.3992, 0.7036], ["Hf", 0.0325, 0.3647, 0.6659], ["Nd", 0.6689, 0.2358, 0.6742], ["O", 0.1416, 0.6322, 0.9065], ["O", 0.6338, 0.3919, 0.869], ["O", 0.4402, 0.6761, 0.7517], ["O", 0.8401, 0.3489, 0.9115], ["O", 0.3398, 0.1516, 0.9594], ["O", 0.1154, 0.821, 0.7535], ["Nd", 0.8525, 0.4874, 0.7298], ["O", 0.5301, 0.6457, 0.6953], ["O", 0.371, 0.6233, 0.8609], ["O", 0.2402, 0.1946, 0.7475], ["O", 0.9933, 0.1822, 0.8251], ["O", 0.5257, 0.1883, 0.9143], ["O", 0.7232, 0.2312, 0.7261], ["Nd", 0.8642, 0.5212, 0.8581], ["O", 0.9077, 0.4152, 0.6872], ["Nd", 0.3831, 0.6576, 0.6636], ["O", 0.1896, 0.4005, 0.7897], ["Nd", 0.4435, 0.1571, 0.8614], ["O", 0.4998, 0.0004, 0.6439], ["O", 0.857, 0.2021, 0.9604], ["Nd", 0.5572, 0.8836, 0.869], ["O", 0.2893, 0.6446, 0.961], ["O", 0.5209, 0.5028, 0.9624], ["O", 0.216, 0.4628, 0.6895], ["O", 0.9991, 0.4079, 0.8507], ["Hf", 0.3321, 0.9681, 0.6684], ["Nd", 0.7219, 0.5788, 0.7905], ["O", 0.5758, 0.071, 0.8437], ["Nd", 0.5107, 0.508, 0.8606], ["O", 0.1741, 0.3459, 0.9603], ["Nd", 0.4957, 0.2262, 0.7412], ["O", 0.662, 0.3777, 0.6409], ["O", 0.9233, 0.7053, 0.8954], ["O", 0.1453, 0.6964, 0.8531], ["O", 0.6368, 0.8046, 0.6429], ["O", 0.5072, 0.514, 0.8091], ["O", 0.1617, 0.976, 0.69], ["Nd", 0.8658, 0.8484, 0.9373], ["O", 0.1041, 0.5238, 0.6376], ["Nd", 0.0389, 0.9653, 0.7394], ["Nd", 0.1249, 0.8223, 0.8082], ["O", 0.7888, 0.95, 0.8553], ["O", 0.9333, 0.1806, 0.7569], ["O", 0.663, 0.9387, 0.7122]]}, "structure_after_r2scan": {"lattice_angstrom": [[9.567, 5.524, 0.0], [-9.567, 5.524, 0.0], [0.0, 0.0, 46.575]], "sites_fractional": [["Ga", 0.011, 0.5032, 0.6033], ["Ga", 0.1644, 0.8361, 0.6016], ["Ga", 0.9977, 0.002, 0.602], ["Ga", 0.161, 0.3283, 0.6026], ["Ga", 0.3248, 0.6639, 0.5943], ["Ga", 0.333, 0.1638, 0.6049], ["Ga", 0.4911, 0.4944, 0.6039], ["Ga", 0.6603, 0.8267, 0.6045], ["Ga", 0.4992, 0.0025, 0.604], ["Ga", 0.6651, 0.3389, 0.6031], ["Ga", 0.8346, 0.665, 0.6021], ["Ga", 0.8321, 0.1718, 0.6041], ["N", 0.1639, 0.6725, 0.5865], ["N", 0.3335, 0.9999, 0.5888], ["N", 0.1672, 0.164, 0.5888], ["N", 0.3274, 0.4973, 0.5882], ["N", 0.4966, 0.833, 0.5892], ["N", 0.4946, 0.3319, 0.5889], ["N", 0.663, 0.6615, 0.5897], ["N", 0.8272, 0.9996, 0.5904], ["N", 0.6649, 0.1689, 0.5898], ["N", 0.8401, 0.5007, 0.5894], ["N", 0.9975, 0.835, 0.5882], ["N", 0.9971, 0.3312, 0.5881], ["Ga", 0.1641, 0.6674, 0.5452], ["Ga", 0.3338, 0.0008, 0.5472], ["Ga", 0.1675, 0.1659, 0.5472], ["Ga", 0.3328, 0.4974, 0.546], ["Ga", 0.5018, 0.8358, 0.5465], ["Ga", 0.4987, 0.3325, 0.5474], ["Ga", 0.6661, 0.6658, 0.5476], ["Ga", 0.8326, 0.0006, 0.5477], ["Ga", 0.6669, 0.1675, 0.5476], ["Ga", 0.8344, 0.4998, 0.5474], ["Ga", 0.9995, 0.8337, 0.5467], ["Ga", 0.9992, 0.3326, 0.5469], ["N", 0.0, 0.5, 0.5329], ["N", 0.1667, 0.8333, 0.5329], ["N", 0.0, 0.0, 0.5329], ["N", 0.1667, 0.3333, 0.5329], ["N", 0.3333, 0.6667, 0.5329], ["N", 0.3333, 0.1667, 0.5329], ["N", 0.5, 0.5, 0.5329], ["N", 0.6667, 0.8333, 0.5329], ["N", 0.5, 0.0, 0.5329], ["N", 0.6667, 0.3333, 0.5329], ["N", 0.8333, 0.6667, 0.5329], ["N", 0.8333, 0.1667, 0.5329], ["Ga", 0.0, 0.5, 0.4909], ["Ga", 0.1667, 0.8333, 0.4909], ["Ga", 0.0, 0.0, 0.4909], ["Ga", 0.1667, 0.3333, 0.4909], ["Ga", 0.3333, 0.6667, 0.4909], ["Ga", 0.3333, 0.1667, 0.4909], ["Ga", 0.5, 0.5, 0.4909], ["Ga", 0.6667, 0.8333, 0.4909], ["Ga", 0.5, 0.0, 0.4909], ["Ga", 0.6667, 0.3333, 0.4909], ["Ga", 0.8333, 0.6667, 0.4909], ["Ga", 0.8333, 0.1667, 0.4909], ["N", 0.1667, 0.6667, 0.4771], ["N", 0.3333, 1.0, 0.4771], ["N", 0.1667, 0.1667, 0.4771], ["N", 0.3333, 0.5, 0.4771], ["N", 0.5, 0.8333, 0.4771], ["N", 0.5, 0.3333, 0.4771], ["N", 0.6667, 0.6667, 0.4771], ["N", 0.8333, 1.0, 0.4771], ["N", 0.6667, 0.1667, 0.4771], ["N", 0.8333, 0.5, 0.4771], ["N", 0.0, 0.8333, 0.4771], ["N", 1.0, 0.3333, 0.4771], ["Ga", 0.1667, 0.6667, 0.4351], ["Ga", 0.3333, 1.0, 0.4351], ["Ga", 0.1667, 0.1667, 0.4351], ["Ga", 0.3333, 0.5, 0.4351], ["Ga", 0.5, 0.8333, 0.4351], ["Ga", 0.5, 0.3333, 0.4351], ["Ga", 0.6667, 0.6667, 0.4351], ["Ga", 0.8333, 1.0, 0.4351], ["Ga", 0.6667, 0.1667, 0.4351], ["Ga", 0.8333, 0.5, 0.4351], ["Ga", 0.0, 0.8333, 0.4351], ["Ga", 1.0, 0.3333, 0.4351], ["N", 0.0, 0.5, 0.4214], ["N", 0.1667, 0.8333, 0.4214], ["N", 0.0, 0.0, 0.4214], ["N", 0.1667, 0.3333, 0.4214], ["N", 0.3333, 0.6667, 0.4214], ["N", 0.3333, 0.1667, 0.4214], ["N", 0.5, 0.5, 0.4214], ["N", 0.6667, 0.8333, 0.4214], ["N", 0.5, 0.0, 0.4214], ["N", 0.6667, 0.3333, 0.4214], ["N", 0.8333, 0.6667, 0.4214], ["N", 0.8333, 0.1667, 0.4214], ["Ga", 0.0, 0.5, 0.3794], ["Ga", 0.1667, 0.8333, 0.3794], ["Ga", 0.0, 0.0, 0.3794], ["Ga", 0.1667, 0.3333, 0.3794], ["Ga", 0.3333, 0.6667, 0.3794], ["Ga", 0.3333, 0.1667, 0.3794], ["Ga", 0.5, 0.5, 0.3794], ["Ga", 0.6667, 0.8333, 0.3794], ["Ga", 0.5, 0.0, 0.3794], ["Ga", 0.6667, 0.3333, 0.3794], ["Ga", 0.8333, 0.6667, 0.3794], ["Ga", 0.8333, 0.1667, 0.3794], ["N", 0.1667, 0.6667, 0.3656], ["N", 0.3333, 1.0, 0.3656], ["N", 0.1667, 0.1667, 0.3656], ["N", 0.3333, 0.5, 0.3656], ["N", 0.5, 0.8333, 0.3656], ["N", 0.5, 0.3333, 0.3656], ["N", 0.6667, 0.6667, 0.3656], ["N", 0.8333, 1.0, 0.3656], ["N", 0.6667, 0.1667, 0.3656], ["N", 0.8333, 0.5, 0.3656], ["N", 0.0, 0.8333, 0.3656], ["N", 1.0, 0.3333, 0.3656], ["H", 0.3333, 1.0, 0.3437], ["H", 0.1667, 0.1667, 0.3437], ["H", 0.3333, 0.5, 0.3437], ["H", 0.5, 0.8333, 0.3437], ["H", 0.6667, 0.6667, 0.3437], ["H", 0.6667, 0.1667, 0.3437], ["H", 0.8333, 0.5, 0.3437], ["H", 0.0, 0.8333, 0.3437], ["H", 1.0, 0.3333, 0.3437], ["Ga", 0.9972, 0.4985, 0.0095], ["Ga", 0.1662, 0.836, 0.0068], ["Ga", 0.0058, 0.0093, 0.9993], ["Ga", 0.1751, 0.3361, 0.9984], ["Ga", 0.3323, 0.6634, 0.9978], ["Ga", 0.3368, 0.1692, 0.9977], ["Ga", 0.5068, 0.5015, 0.0001], ["Ga", 0.6689, 0.8314, 0.9981], ["Ga", 0.506, 0.9989, 0.998], ["Ga", 0.6655, 0.3283, 0.9996], ["Ga", 0.8307, 0.6627, 0.9972], ["Ga", 0.8383, 0.1698, 0.9984], ["N", 0.1672, 0.6679, 0.0142], ["N", 0.3377, 0.0006, 0.0127], ["N", 0.1735, 0.1706, 0.0138], ["N", 0.3378, 0.5021, 0.0136], ["N", 0.4993, 0.8306, 0.0123], ["N", 0.5013, 0.331, 0.0137], ["N", 0.6726, 0.6691, 0.0142], ["N", 0.8347, 0.0023, 0.0129], ["N", 0.6692, 0.1637, 0.0136], ["N", 0.8307, 0.4988, 0.0143], ["N", 0.9983, 0.8343, 0.013], ["N", 0.006, 0.3351, 0.0141], ["Ga", 0.1695, 0.6677, 0.0573], ["Ga", 0.3368, 0.0031, 0.0557], ["Ga", 0.1682, 0.1675, 0.0552], ["Ga", 0.3342, 0.5, 0.055], ["Ga", 0.5007, 0.8332, 0.0545], ["Ga", 0.4996, 0.3332, 0.0552], ["Ga", 0.6671, 0.6674, 0.0553], ["Ga", 0.8326, 0.9997, 0.0548], ["Ga", 0.6671, 0.166, 0.0551], ["Ga", 0.8296, 0.5001, 0.0565], ["Ga", 0.9969, 0.8333, 0.0557], ["Ga", 0.0008, 0.3301, 0.0564], ["N", 0.0, 0.5, 0.0695], ["N", 0.1667, 0.8333, 0.0695], ["N", 0.0, 0.0, 0.0695], ["N", 0.1667, 0.3333, 0.0695], ["N", 0.3333, 0.6667, 0.0695], ["N", 0.3333, 0.1667, 0.0695], ["N", 0.5, 0.5, 0.0695], ["N", 0.6667, 0.8333, 0.0695], ["N", 0.5, 0.0, 0.0695], ["N", 0.6667, 0.3333, 0.0695], ["N", 0.8333, 0.6667, 0.0695], ["N", 0.8333, 0.1667, 0.0695], ["Ga", 0.0, 0.5, 0.1115], ["Ga", 0.1667, 0.8333, 0.1115], ["Ga", 0.0, 0.0, 0.1115], ["Ga", 0.1667, 0.3333, 0.1115], ["Ga", 0.3333, 0.6667, 0.1115], ["Ga", 0.3333, 0.1667, 0.1115], ["Ga", 0.5, 0.5, 0.1115], ["Ga", 0.6667, 0.8333, 0.1115], ["Ga", 0.5, 0.0, 0.1115], ["Ga", 0.6667, 0.3333, 0.1115], ["Ga", 0.8333, 0.6667, 0.1115], ["Ga", 0.8333, 0.1667, 0.1115], ["N", 0.1667, 0.6667, 0.1253], ["N", 0.3333, 1.0, 0.1253], ["N", 0.1667, 0.1667, 0.1253], ["N", 0.3333, 0.5, 0.1253], ["N", 0.5, 0.8333, 0.1253], ["N", 0.5, 0.3333, 0.1253], ["N", 0.6667, 0.6667, 0.1253], ["N", 0.8333, 1.0, 0.1253], ["N", 0.6667, 0.1667, 0.1253], ["N", 0.8333, 0.5, 0.1253], ["N", 0.0, 0.8333, 0.1253], ["N", 1.0, 0.3333, 0.1253], ["Ga", 0.1667, 0.6667, 0.1673], ["Ga", 0.3333, 1.0, 0.1673], ["Ga", 0.1667, 0.1667, 0.1673], ["Ga", 0.3333, 0.5, 0.1673], ["Ga", 0.5, 0.8333, 0.1673], ["Ga", 0.5, 0.3333, 0.1673], ["Ga", 0.6667, 0.6667, 0.1673], ["Ga", 0.8333, 1.0, 0.1673], ["Ga", 0.6667, 0.1667, 0.1673], ["Ga", 0.8333, 0.5, 0.1673], ["Ga", 0.0, 0.8333, 0.1673], ["Ga", 1.0, 0.3333, 0.1673], ["N", 0.0, 0.5, 0.181], ["N", 0.1667, 0.8333, 0.181], ["N", 0.0, 0.0, 0.181], ["N", 0.1667, 0.3333, 0.181], ["N", 0.3333, 0.6667, 0.181], ["N", 0.3333, 0.1667, 0.181], ["N", 0.5, 0.5, 0.181], ["N", 0.6667, 0.8333, 0.181], ["N", 0.5, 0.0, 0.181], ["N", 0.6667, 0.3333, 0.181], ["N", 0.8333, 0.6667, 0.181], ["N", 0.8333, 0.1667, 0.181], ["Ga", 0.0, 0.5, 0.2231], ["Ga", 0.1667, 0.8333, 0.2231], ["Ga", 0.0, 0.0, 0.2231], ["Ga", 0.1667, 0.3333, 0.2231], ["Ga", 0.3333, 0.6667, 0.2231], ["Ga", 0.3333, 0.1667, 0.2231], ["Ga", 0.5, 0.5, 0.2231], ["Ga", 0.6667, 0.8333, 0.2231], ["Ga", 0.5, 0.0, 0.2231], ["Ga", 0.6667, 0.3333, 0.2231], ["Ga", 0.8333, 0.6667, 0.2231], ["Ga", 0.8333, 0.1667, 0.2231], ["N", 0.1667, 0.6667, 0.2368], ["N", 0.3333, 1.0, 0.2368], ["N", 0.1667, 0.1667, 0.2368], ["N", 0.3333, 0.5, 0.2368], ["N", 0.5, 0.8333, 0.2368], ["N", 0.5, 0.3333, 0.2368], ["N", 0.6667, 0.6667, 0.2368], ["N", 0.8333, 1.0, 0.2368], ["N", 0.6667, 0.1667, 0.2368], ["N", 0.8333, 0.5, 0.2368], ["N", 0.0, 0.8333, 0.2368], ["N", 1.0, 0.3333, 0.2368], ["H", 0.3333, 1.0, 0.2587], ["H", 0.1667, 0.1667, 0.2587], ["H", 0.3333, 0.5, 0.2587], ["H", 0.5, 0.8333, 0.2587], ["H", 0.6667, 0.6667, 0.2587], ["H", 0.6667, 0.1667, 0.2587], ["H", 0.8333, 0.5, 0.2587], ["H", 0.0, 0.8333, 0.2587], ["H", 1.0, 0.3333, 0.2587], ["Hf", 0.5305, 0.0089, 0.8027], ["Nd", 0.1429, 0.3677, 0.7375], ["O", 0.7969, 0.9162, 0.7566], ["O", 0.9824, 0.9851, 0.6423], ["O", 0.3682, 0.9413, 0.8902], ["Hf", 0.9964, 0.8432, 0.664], ["O", 0.6831, 0.7526, 0.8948], ["O", 0.8422, 0.6529, 0.9585], ["O", 0.1298, 0.3798, 0.8991], ["Nd", 0.6509, 0.5461, 0.6689], ["O", 0.7449, 0.1296, 0.7907], ["O", 0.3422, 0.8204, 0.7912], ["O", 0.3809, 0.0697, 0.8136], ["O", 0.4547, 0.4539, 0.9081], ["Nd", 0.3515, 0.8419, 0.7378], ["O", 0.4472, 0.0752, 0.7009], ["O", 0.7465, 0.6446, 0.7459], ["O", 0.0769, 0.0167, 0.7907], ["O", 0.5337, 0.0365, 0.7577], ["O", 0.8558, 0.8226, 0.6946], ["O", 0.8858, 0.5275, 0.8093], ["O", 0.3144, 0.7918, 0.6881], ["O", 0.0058, 0.1883, 0.6929], ["Nd", 0.2313, 0.2262, 0.6764], ["O", 0.5103, 0.0082, 0.958], ["O", 0.6673, 0.8162, 0.9592], ["O", 0.0198, 0.0296, 0.961], ["O", 0.4548, 0.4902, 0.6427], ["Nd", 0.9622, 0.365, 0.7971], ["Hf", 0.3802, 0.0317, 0.9314], ["Nd", 0.401, 0.6437, 0.798], ["Nd", 0.9252, 0.1901, 0.8732], ["O", 0.6739, 0.3203, 0.9613], ["Nd", 0.0642, 0.4542, 0.938], ["O", 0.0239, 0.4805, 0.7525], ["Nd", 0.2334, 0.2485, 0.8108], ["O", 0.7762, 0.6855, 0.8396], ["O", 0.8385, 0.1947, 0.6446], ["Hf", 0.7461, 0.0883, 0.7458], ["O", 0.9796, 0.0329, 0.8985], ["Hf", 0.1802, 0.5545, 0.8703], ["O", 0.1373, 0.2901, 0.6404], ["Hf", 0.6571, 0.754, 0.7309], ["O", 0.3404, 0.2803, 0.8535], ["O", 0.6647, 0.3653, 0.7659], ["Hf", 0.8742, 0.842, 0.8677], ["O", 0.8521, 0.6764, 0.6416], ["Hf", 0.7136, 0.1909, 0.9321], ["O", 0.3268, 0.1371, 0.6442], ["Nd", 0.8574, 0.002, 0.8031], ["Nd", 0.6536, 0.4538, 0.9264], ["O", 0.1553, 0.8335, 0.6414], ["O", 0.0778, 0.904, 0.8545], ["O", 0.5809, 0.862, 0.8159], ["O", 0.1773, 0.9558, 0.92], ["Hf", 0.1458, 0.8217, 0.8861], ["Nd", 0.7999, 0.9891, 0.6715], ["Nd", 0.1775, 0.1887, 0.9266], ["Nd", 0.4758, 0.6384, 0.9336], ["O", 0.7119, 0.0675, 0.9012], ["O", 0.6106, 0.3772, 0.7022], ["Hf", 0.0289, 0.3645, 0.6665], ["Nd", 0.6645, 0.2274, 0.6745], ["O", 0.1466, 0.6426, 0.9045], ["O", 0.6456, 0.4047, 0.8703], ["O", 0.4788, 0.7061, 0.752], ["O", 0.8453, 0.3658, 0.9125], ["O", 0.3342, 0.1509, 0.9586], ["O", 0.1754, 0.881, 0.7532], ["Nd", 0.8401, 0.4739, 0.7297], ["O", 0.5435, 0.6406, 0.6968], ["O", 0.3808, 0.6356, 0.8589], ["O", 0.2546, 0.218, 0.7328], ["O", 0.0172, 0.2048, 0.8261], ["O", 0.5314, 0.1996, 0.9137], ["O", 0.7449, 0.2329, 0.7229], ["Nd", 0.8721, 0.5337, 0.8573], ["O", 0.902, 0.423, 0.6844], ["Nd", 0.3922, 0.6509, 0.6672], ["O", 0.2032, 0.4256, 0.7884], ["Nd", 0.4699, 0.1712, 0.8621], ["O", 0.4971, 0.0076, 0.6437], ["O", 0.861, 0.2136, 0.9602], ["Nd", 0.5773, 0.892, 0.867], ["O", 0.2919, 0.6412, 0.9596], ["O", 0.5288, 0.509, 0.9619], ["O", 0.2134, 0.4552, 0.69], ["O", 0.0021, 0.4181, 0.8508], ["Hf", 0.3271, 0.9616, 0.6685], ["Nd", 0.705, 0.5519, 0.7912], ["O", 0.6039, 0.0879, 0.8433], ["Nd", 0.5178, 0.5154, 0.8605], ["O", 0.1711, 0.3403, 0.9596], ["Nd", 0.4814, 0.2216, 0.7385], ["O", 0.6564, 0.3686, 0.6409], ["O", 0.9269, 0.7199, 0.8948], ["O", 0.1507, 0.7056, 0.8508], ["O", 0.6312, 0.8105, 0.6432], ["O", 0.4857, 0.4914, 0.8092], ["O", 0.158, 0.9772, 0.6899], ["Nd", 0.8658, 0.8494, 0.9344], ["O", 0.1095, 0.5209, 0.6367], ["Nd", 0.0565, 0.9914, 0.7397], ["Nd", 0.1689, 0.8697, 0.8053], ["O", 0.806, 0.9654, 0.8521], ["O", 0.9551, 0.1872, 0.7582], ["O", 0.6677, 0.941, 0.7126]]}, "definitions": "The barrier for holes is the channel's valence edge less the insulator's, and that for electrons is the insulator's conduction edge less the channel's. By our own rule, the glass's valence edge passes over one filled level for every 20 anions, which in oxides usually puts it 0.2 to 0.7 eV under the highest, and with nitrogen can put it further. Its conduction edge passes over up to as many empty levels that are spread over fewer than ten atoms.", "run_times": ["r²SCAN and HSE06 on the channel's crystal in our DFT code (4 atoms): 11 s on 16 vCPUs (Intel Xeon).", "melt, quench and vibrations of the glass with PET-MAD, 6 runs (98 atoms): 1,223 to 2,092 s each on 4 vCPUs (AMD EPYC, Intel Xeon).", "r²SCAN relaxation of the glass in our DFT code, 6 runs (98 atoms): 242 to 1,511 s each on 16 vCPUs (Intel Xeon).", "levels of the glass in our DFT code, once with HSE06 and twice with dielectric-dependent PBE0, 6 runs (98 atoms): 516 to 1,019 s each on 16 vCPUs (Intel Xeon).", "melt and quench of the insulator on the channel with PET-MAD, 10 runs (275 atoms): 570 to 1,276 s each on 16 vCPUs (AMD EPYC, Intel Xeon).", "r²SCAN relaxation of the stack in our DFT code, 10 runs (365 atoms): 674 to 1,473 s each on 16 vCPUs (Intel Xeon)."]}